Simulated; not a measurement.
{"formula": "TiW2AlC2", "space_group": "P6_3/mmc", "property": "electric field gradients and quadrupole couplings", "method": {"name": "r²SCAN", "program": "dft", "known_error": "In our tests on 74 crystals, 83 quadrupole couplings of various elements lay typically 10% from the measured ones, and within 25% four times in five, though small ones can be far off."}, "notes": ["The gradients are for atoms at rest. Vzz is the tensor's principal value of largest size. A coupling is the size of eQVzz/h, for the isotope's tabulated quadrupole moment Q (Stone, IAEA, INDC(NDS)-0833, 2021).", "Spin–orbit coupling is left out, which can move the gradients at and beside W. In our tests it moved some heavy elements' by next to nothing, and Bi's in Bi₂Se₃ by over half.", "We haven't compared a gradient at W with measurement, so the known error doesn't cover it."], "caution": "Some of these results are doubtful; see the notes after them.", "values": {"sites": {"Ti": {"Vzz_1e21_V_per_m2": 1.41, "asymmetry": 0.0, "isotope": "49Ti", "quadrupole_coupling_size_MHz": 8.42, "highest_NQR_line_MHz": 1.8}, "W": {"Vzz_1e21_V_per_m2": 7.18, "asymmetry": 0.0}, "Al": {"Vzz_1e21_V_per_m2": -4.04, "asymmetry": 0.0, "Vzz_axis": "along c", "isotope": "27Al", "quadrupole_coupling_size_MHz": 14.3, "highest_NQR_line_MHz": 4.3}, "C": {"Vzz_1e21_V_per_m2": -0.35, "asymmetry": 0.0}}}, "structure": {"cell": {"a": 2.978, "c": 18.852}, "sites": [["Ti", "2a", 0, 0, 0], ["W", "4f", "1/3", "2/3", 0.1337], ["Al", "2b", 0, 0, 0.25], ["C", "4f", "1/3", "2/3", 0.5681]], "relaxed_in": "r²SCAN", "starting_structure": "a calculated one from the Open Quantum Materials Database"}, "ground_state": {"method": "r²SCAN", "program": "dft", "energy_above_hull_meV_per_atom": 22, "magnetic_order": "none"}, "notes_on_the_results": {"notes": ["By Löwdin's projections, Al's p orbital along the axis of Vzz holds 0.98 electrons, and the two across it 0.68 each on average. These counts move charge from anions to cations, so they compare only between sites with like neighbours, and to about 0.03 electron. In our tests such counts followed large changes of a gradient, but not always those of about 10%.", "At Ti, W and C, a coarser mesh of k-points may change the gradient by up to a quarter, or by 0.04 × 10²¹ V/m² where it is small."]}, "run_times": {"this_property": ["r²SCAN single point with electric field gradients (12 atoms, 1,764 k-points): 7 s on 16 vCPUs (AMD EPYC).", "r²SCAN single point with electric field gradients (12 atoms, 867 k-points): 12 s on 4 vCPUs (AMD EPYC).", "r²SCAN single point (12 atoms, 867 k-points): 19 s on 4 vCPUs (AMD EPYC).", "Together these used 3.9 vCPU-minutes."]}}